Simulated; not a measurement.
{"formula": "Sr4AuN2", "space_group": "Cmcm", "property": "Bader charges", "method": {"name": "r²SCAN+rVV10, with Bader's analysis of the density", "program": "our DFT code", "known_error": "In our tests on over 100 crystals, our DFT code's and VASP's mean charges of an element differed by 0.01 e in the median, and by about 0.3 e at most, in perchlorates, where our DFT code's match a calculation with all the electrons."}, "notes": ["Sites are numbered by element in the order of the structure's list, and are given only where an element's atoms differ by 0.05 e or more.", "A Bader charge is not an oxidation state: in a salt it's usually smaller, and in an alloy it also counts how the atoms share the space.", "Our own script averages the atoms' charges, and gives any maximum of the density on a bond between two like atoms of a non-metal or metalloid to those atoms.", "Electrons between the atoms, as in an electride, count as an atom's unless the density has a maximum there.", "The values leave out spin–orbit coupling."], "structure": {"cell": {"a": 3.924, "b": 12.901, "c": 13.458}, "sites": [["Sr", "4a", 0, 0, 0], ["Sr", "4c", 0, 0.4275, 0.25], ["Sr", "8f", 0, 0.2618, 0.5997], ["Au", "4c", 0, 0.1166, 0.25], ["N", "8f", 0, 0.3629, 0.0665]], "relaxed_in": "r²SCAN+rVV10", "starting_structure": "a calculated one from the Alexandria database"}, "values": {"mean_charges_e": {"Sr": 1.33, "Au": -1.39, "N": -1.96}, "charges_of_unlike_sites_e": {"Sr1": 1.43, "Sr2": 1.26, "Sr3": 1.31}, "mean_basin_volumes_Å3": {"Sr": 20.7, "Au": 41.3, "N": 23.2}}, "ground_state": {"method": "r²SCAN+rVV10", "program": "our DFT code", "energy_above_hull_meV_per_atom": 76, "magnetic_order": "none"}, "run_times": {"this_property": ["Our DFT code, r²SCAN+rVV10 single point with Bader charges (14 atoms, 324 k-points): 17 s on 16 vCPUs (AMD EPYC)."]}}